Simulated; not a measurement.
{"formula": "V4MnRu", "space_group": "Cmmm", "property": "magnetic ground state among collinear orders", "method": {"name": "r²SCAN", "program": "dft", "known_error": "On metals of V to Ni other than oxides and halides in our tests, it told rightly whether a magnet has a net moment or is an antiferromagnet in 82 of 96, made strong magnets' net moments 14% too large on average, and gave moments to 13 of 22 that have no magnetic order. Its competing phases and elements may have used any of our builds. Put on one zero, their energies agreed within 0.13 meV per atom in nine of ten, but about one magnetic run in fifty ended in another state."}, "notes": ["The moments are spins alone, and a site's is that within a sphere whose radius is about 0.4 of its atom's shortest bond.", "A label such as V1 counts that element's sites, in the structure's order.", "Plain r²SCAN's moments in the antiferromagnetic metals that we tested were about right where the measured ones are large, but 1 to 2 μB too high where those are about 2 μB or less. Plain r²SCAN also gives moments, small or large, to many metals that have no magnetic order."], "caution": "Some of these results are doubtful; see the notes after them.", "structure": {"cell": {"a": 4.173, "b": 8.96, "c": 4.163}, "sites": [["V", "4i", 0, 0.3331, 0], ["V", "4j", 0, 0.1646, 0.5], ["Mn", "2a", 0, 0, 0], ["Ru", "2c", 0.5, 0, 0.5]], "relaxed_in": "r²SCAN", "starting_structure": "a calculated one from the Alexandria database"}, "values": {"magnetic_order": "antiferromagnetic", "kind_of_order_is_decided_in_this_method": true, "net_moment_μB_per_formula_unit": 0.0, "site_moments_μB": {"V1": [0.78, -0.78], "V2": [0.82, -0.82], "Mn": [1.89, -1.89], "Ru": [0.34, -0.34]}, "list_of_orders": [{"order": "the ground state's order (spins opposed in all of the Mn–V2 pairs at 2.53 Å)", "energy_meV_per_magnetic_atom": -7.1}, {"order": "no moments", "energy_meV_per_magnetic_atom": 0}]}, "ground_state": {"method": "r²SCAN", "program": "dft", "energy_above_hull_meV_per_atom": 42}, "notes_on_the_results": {"notes": ["By their coarse meshes of k-points, the list's energies can be several meV off.", "Spins are opposed in all of the Mn–V2 pairs at 2.55 Å and in all of the V1–V1 pairs at 2.56 Å. The spins form alternating (010) layers, 1.5 Å apart.", "This is the lowest state found from 37 collinear starts. The list's distances and energies, per V or Mn atom, are from rougher runs with fewer k-points, on the structure relaxed from parallel spins. With the two compared states relaxed and with the full k-points, this state lies 11.1 meV per V or Mn atom below the state without moments."]}}